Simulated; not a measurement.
{"title": "A matched pair for the selective deposition of Mo: MoO₂Br₂, with aniline as the inhibitor, on Mo(110) and on Si₃N₄", "precursor": "MoO₂Br₂ [dibromodioxomolybdenum]", "inhibitor": "aniline", "co-reactant": "H₂ [hydrogen]", "series": ["Selective deposition: each precursor, after aniline, on two surfaces. The first is bare Mo(110), and the second is amorphous Si₃N₄ with 4.3 NH₂ and 4.3 NH per nm²", "Selective deposition: MoO₂Br₂ [dibromodioxomolybdenum], after each inhibitor, on two surfaces. The first is bare Mo(110), and the second is amorphous Si₃N₄ with 4.3 NH₂ and 4.3 NH per nm²"], "method": "Plane-wave PAW DFT, on periodic slabs. Learned potentials quenched any glass and proposed the poses and paths, and r²SCAN+rVV10 refined the lowest, so it gives the structures, bond lengths and charges. The other functionals' energies are single points on those structures, with hybrids only where the slab has a gap. A lower pose or path may exist, and only a few sorts of first reaction were searched. On a layer those were up to three sorts at what is left of the surface, and one attack on the inhibitor.", "known_errors": "Such calculations failed our test of whether they predict a measured selectivity. A kinetic rule, which we fixed beforehand, turned their energies into a call of growth on one surface, on the other, or with no selectivity. It was right for 22 of 50 published cases (44%), where always saying “no selectivity” is right for 25. Of the 25 selective cases it got 6 and had 3 backwards, and it called 9 of the other 25 selective. Where all the functionals agreed it was right for 19 of 38. On 24 further cases it got 11, as does that same guess. This tests the slabs, the energies and that rule together, and says nothing of any one energy's accuracy. The simpler comparisons of rates that are given here weren't tested themselves, and neither they nor the methods' agreement should be read as a forecast of whether or where a film grows. Each surface is one small, ideal patch, which is taken to stay as it is. A rate is that of the most reactive site that was found, however scarce, so a face with few such sites can seem as reactive as one with many. Steps, grain boundaries, dirt, later reactions, the precursor's decomposition in the gas and the growth of nuclei are left out, so a ratio of first steps' rates isn't a film's selectivity. This method's transition states missed our check against measurements: r²SCAN+rVV10 put 18 of 19, mostly of small molecules on silicon and metals, lower against the gas than experiments do, and was off by 0.38 eV on average (76% of their mean size, or 3.7 decades in a rate at 250 °C), and rev-vdW-DF2 by 0.30 eV (59%). A second check judged r²SCAN+rVV10's mean errors by pass marks that we fixed beforehand. Its measurements are mostly of small molecules, and its desorptions mostly of weakly bound ones, near 200 K. The 55 free-energy barriers to desorption from metals were 22% off, mostly too high, which passes, but is no better than guessing one value for all (rev-vdW-DF2 was 30% off, mostly too low, and misses). Without Au and Ag r²SCAN+rVV10's error is 32%, which would miss. The 31 on bare oxides and graphite were 18% off, which passes (rev-vdW-DF2 was 29% off, and misses). The 20 prefactors of desorption were 1.5 decades off, mostly too high, which only just passes, but is no better than guessing one value for all. The 16 free-energy barriers to a first reaction on metals were 26% off, mostly too low, which misses (rev-vdW-DF2 was 26% off, mostly too low, and misses). The 14 free-energy barriers to a layer's decomposition on metals were 51% off, mostly too high, which misses, and is no better than guessing one value for all (rev-vdW-DF2 was 50% off, and misses). The worst was four times too high, in a perfect layer that left its fragments no free site, and 3 more layers gave no value. The 10 chances that a precursor reacts at a collision were 4.2 decades off, too high in 8, which misses, and is no better than guessing one value for all (rev-vdW-DF2 was 4.0 decades off, too high in 8, and misses). About half of those references are our estimates from the dose that saturates a face, whereas the calculation is for its best site. The 12 chances that H₂ or CH₄ reacts at a collision with a metal were 1.6 decades off, too high in 12, which passes (rev-vdW-DF2 was 1.0 decades off, too high in 10, and passes). The 43 full layers' densities were 27% off, which misses. On metals the outcome was right for 42 of 43 molecules that react on heating, and 18 of 27 that leave whole, which misses. Another 5 of its slowest cases hadn't ended. No rate was checked for a precursor of Mo, Ru or Hf, on a native oxide, or for any precursor on a layer. The Si₃N₄ slab isn't in its lowest form. The values here count from the slab as it was prepared, unless they say otherwise.", "definitions": "Energies are electronic ones, in eV, with no zero-point term. A binding energy, a top and a reaction energy count from the surface and the molecule apart, and are negative where they lie lower. A reaction's top is its highest saddle, or what stands in for one, and its products may lie higher still. Its barrier is that top above the whole molecule's bound state, as it's given. No barrier was searched between that state and the gas or a path's start, so the desorption barrier is taken as the binding's size. A reaction's values are those of the site where its path was followed, and its product may lie lower at another. A table of the fastest reaction's rates takes each method's own fastest at each temperature. But on a layer each reaction's way in from the gas was followed too, and gives the top where it's the harder step. A layer's loss counts from the intact layer, with any co-reactant apart. It's that of one of the better-held molecules, so a weaker one may go sooner, and the last ones later. A method that has no value for it is given r²SCAN+rVV10's in the fates. Those and the uptakes are a freshly dosed layer's, before any co-reactant. A star marks what is bound to the surface, and ·H a molecule or ligand that has taken up a hydrogen.", "rates": {"about": "Rates are by transition-state theory, from each named method's energies on r²SCAN+rVV10's structures, with a value for each temperature. The spread is the range of the methods' logarithms. rev-vdW-DF2 and optB88-vdW are close kin, so their agreement shows little. Gases are ideal, with their translation, rigid rotation, symmetry number and spin. Calculated vibrations are r²SCAN+rVV10's harmonic ones, of the whole molecule and of the surface's light atoms that it engages. A small imaginary one counts as real, and any under 50 cm⁻¹ is raised to that. Estimated vibrations come from a rule of ours, which turns a gas's rigid motions into soft vibrations and is fitted to calculated ones, so their prefactors are only typical ones. On 919 calculated states, most of them outside that fit, it misses the free energy's thermal part by 12% on average (about 13-fold in a rate at 280 °C), and by far more with bulky ligands, so it's shifted to match a like calculated state where there is one. Every site is taken to cover 0.2 nm², to match the calculated one, to ignore its neighbours and to trap each molecule that strikes it while it's empty. Desorption follows from that by detailed balance. “At once” marks a constant over kT/h, about 10¹³ s⁻¹, where this theory fails and no spread is given. A reaction's rate is how fast an unreacted site is converted for good, if that were its only reaction. A product can fall back until its by-product leaves, or until a further step uses it up, which is assumed to take a second. Only the time that a site spends unreacted is counted, so a rate can exceed that step's. A reaction with no barrier, whose product lies below the bound molecule, is taken straight from the gas, with no wait as that molecule, so its rate is an upper limit. A layer's group that leaves as a molecule counts as lost only once it's in the gas. An H atom that splits off an arriving molecule on a metal is assumed not to return. The rate includes the wait for a molecule, so it can't exceed the collisions, and methods that all reach that limit may still differ on the barrier. Tunnelling, other conformers and a weakly bound molecule's free gliding are left out, so the spread isn't the whole error. These are single steps on an ideal face, and not rates of growth.", "celsius": [250, 400, 550], "pressures_Pa": {"precursor": 10, "inhibitor": 100, "co-reactant": 100}}, "surfaces": {"Mo(110)": {"is": "bare Mo(110)", "work_function_eV": {"r²SCAN+rVV10": 4.74}}, "Si₃N₄": {"is": "amorphous Si₃N₄ with 4.3 NH₂ and 4.3 NH per nm²", "note": "This is one patch of 1.2 nm² of one glass, whose sites differ from each other and from other patches'. Its top has tetrahedra that share an edge, which may be unusually reactive.", "slab's_band_edges_from_the_vacuum_eV": {"r²SCAN+rVV10": {"highest_filled": -4.53, "lowest_empty": -0.76}, "HSE06-D3(BJ)": {"highest_filled": -5.15, "lowest_empty": -0.75}}}}, "precursor_on_the_clean_surfaces": {"Mo(110)": {"cell": "1.12 nm², 64 atoms before the gas, 3×3 k-points and 540 eV", "doubts": ["Some of these results are doubtful; see the notes after them."], "whole_molecule": {"held_by": "4 bonds between its Mo and the face's Mo, 5 bonds between its O and the face's Mo and 5 bonds between its Br and the face's Mo", "shortest_distances_Å": {"its Mo to the face's Mo": 2.29, "its O to the face's Mo": 2.05, "its Br to the face's Mo": 2.72}, "its_most_stretched_bond": "Mo–O, by 23%", "bader_charge_of_the_bound_molecule_e": -2.35, "binding_energy_eV": {"r²SCAN+rVV10": -5.66, "rev-vdW-DF2": -5.09, "optB88-vdW": -5.04, "spread": "0.62 eV (11%)"}, "vibrations": "calculated", "desorption": {"log10_prefactor_per_second_at_400_C": 18.0, "log10_rate_constant_per_second": {"r²SCAN+rVV10": [-35.5, -23.5, -16.0], "rev-vdW-DF2": [-30.0, -19.3, -12.5], "optB88-vdW": [-29.5, -18.9, -12.2], "spread": [6.0, 4.6, 3.8]}}}, "fastest_reaction_by_r²SCAN+rVV10_at_400_C": {"equation": "MoO₂Br₂ → MoBr* + O* + O* + Br*, in which further bonds part too", "doubts": ["Some of these results are doubtful; see the notes after them."], "sort": "scission of its Mo–Br bond", "bader_charge_of_the_gas's_atoms_at_its_end_e": -2.98, "reaction_energy_eV": {"r²SCAN+rVV10": -6.62, "rev-vdW-DF2": -5.99, "optB88-vdW": -5.91, "spread": "0.71 eV (11%)"}, "vibrations": "calculated", "notes_on_the_results": {"doubts": ["No barrier was found on the path to its product, so its rate is an upper limit.", "Bonds other than its own changed too, and the energies include that.", "Its reaction energy is that of a lower form of the product, to which no way was calculated."]}}, "log10_rate_of_the_fastest_reaction_per_site_per_second": {"r²SCAN+rVV10": [4.1, 4.1, 4.0], "rev-vdW-DF2": [4.1, 4.1, 4.0], "optB88-vdW": [4.1, 4.1, 4.0], "spread": [0.0, 0.0, 0.0]}, "other_reactions": [{"equation": "MoO₂Br₂ → MoOBr₂* + O*", "doubts": ["Some of these results are doubtful; see the notes after them."], "r²SCAN+rVV10": {"top_eV": -5.58, "reaction_energy_eV": -6.07}, "notes_on_the_results": {"doubts": ["At 400 °C its product mostly falls back.", "Its saddle is DFT's version of a proposed path's top, and wasn't joined to the reactants and the product, so a higher one may lie on the way."]}}], "notes_on_the_results": {"doubts": ["The bound molecule has a bond far longer than in the gas (Mo–O, by 23%), so it's only loosely called whole."]}}, "Si₃N₄": {"cell": "1.16 nm², 105 atoms before the gas, 1×1 k-points and 540 eV", "whole_molecule": {"held_by": "1 bond between its Mo and the face's N and 2 hydrogen bonds between its O and the face's H", "shortest_distances_Å": {"its Mo to the face's N": 2.26, "its O to the face's H": 2.25}, "its_most_stretched_bond": "Mo–Br, by 6%", "bader_charge_of_the_bound_molecule_e": -0.24, "binding_energy_eV": {"r²SCAN+rVV10": -1.52, "rev-vdW-DF2": -1.35, "optB88-vdW": -1.52, "HSE06-D3(BJ)": -1.79, "spread": "0.44 eV (29%)"}, "vibrations": "calculated", "desorption": {"log10_prefactor_per_second_at_400_C": 17.8, "log10_rate_constant_per_second": {"r²SCAN+rVV10": [4.6, 7.6, 9.4], "rev-vdW-DF2": [6.3, 8.9, 10.5], "optB88-vdW": [4.6, 7.5, 9.4], "HSE06-D3(BJ)": [2.0, 5.5, 7.7], "spread": [4.3, 3.4, 2.8]}}}, "fastest_reaction_by_r²SCAN+rVV10_at_400_C": {"equation": "N–H* + MoO₂Br₂ → N–MoO₂Br* + HBr (one of its paths)", "sort": "exchange of its Br with the face's N–H", "lengths_at_its_top_Å": {"N–H, parting": 2.17, "Mo–Br, parting": 4.52, "Mo–N, forming": 2.0}, "barrier_eV": {"r²SCAN+rVV10": 0.7, "rev-vdW-DF2": 0.6, "optB88-vdW": 0.62, "HSE06-D3(BJ)": 0.6, "spread": "0.10 eV (14%)"}, "top_eV": {"r²SCAN+rVV10": -0.82, "rev-vdW-DF2": -0.74, "optB88-vdW": -0.9, "HSE06-D3(BJ)": -1.19, "ωB97M-V": -0.96, "spread": "0.45 eV (55%)"}, "reaction_energy_with_the_by_product_in_the_gas_eV": {"r²SCAN+rVV10": -0.35, "rev-vdW-DF2": -0.3, "optB88-vdW": -0.39, "HSE06-D3(BJ)": -0.64, "ωB97M-V": -0.5, "spread": "0.34 eV (97%)"}, "desorption_barrier_of_the_by_product_eV": {"r²SCAN+rVV10": 1.13, "rev-vdW-DF2": 1.03, "optB88-vdW": 1.08, "HSE06-D3(BJ)": 1.24, "ωB97M-V": 1.05, "spread": "0.21 eV (19%)"}, "vibrations": "calculated", "log10_prefactor_per_second_at_400_C": 13.8, "notes_on_the_results": {"doubts": ["Bonds other than its own changed too, and the energies include that.", "At its path's end the HBr has given its proton to another atom, so its desorption energy includes its forming again."]}}, "log10_rate_of_the_fastest_reaction_per_site_per_second": {"r²SCAN+rVV10": [4.1, 4.0, 3.8], "rev-vdW-DF2": [4.1, 4.0, 3.7], "optB88-vdW": [4.1, 4.1, 3.9], "HSE06-D3(BJ)": [4.1, 4.1, 4.0], "spread": [0.0, 0.1, 0.3]}, "other_reactions": [{"equation": "N–H* + MoO₂Br₂ → N–MoOBr₂(OH)*", "no_result": "DFT followed it, but its top, its product or its rate was unsound, so its values are left out. As calculated it wasn't clearly faster than those that are given, though it might be."}, {"equation": "N–H* + MoO₂Br₂ → N–MoO₂Br* + HBr (one of its paths)", "r²SCAN+rVV10": {"reaction_energy_with_the_by_product_in_the_gas_eV": -0.06, "the_same_with_the_product_settled_to_a_lower_form_which_the_rates_do_not_use_eV": -0.19}, "notes_on_the_results": {"doubts": ["At its path's end the HBr has given its proton to another atom, so its desorption energy includes its forming again."]}}, {"equation": "MoO₂Br₂ → MoO₂Br₂*, with new covalent bonds", "doubts": ["Some of these results are doubtful; see the notes after them."], "r²SCAN+rVV10": {"top_eV": -0.27, "reaction_energy_eV": -1.52}, "notes_on_the_results": {"doubts": ["At 400 °C its product mostly falls back.", "Its reaction energy is that of a lower form of the product, to which no way was calculated."]}}]}}, "inhibitor_on_the_clean_surfaces": {"Mo(110)": {"cell": "1.12 nm², 64 atoms before the gas, 3×3 k-points and 510 eV", "whole_molecule": {"held_by": "10 bonds between its C and the face's Mo and 1 bond between its N and the face's Mo", "shortest_distances_Å": {"its C to the face's Mo": 2.2, "its N to the face's Mo": 2.3}, "its_most_stretched_bond": "C–C, by 5%", "bader_charge_of_the_bound_molecule_e": -0.97, "binding_energy_eV": {"r²SCAN+rVV10": -3.47, "rev-vdW-DF2": -3.16, "optB88-vdW": -2.94, "spread": "0.53 eV (15%)"}, "vibrations": "calculated", "desorption": {"log10_prefactor_per_second_at_400_C": 18.8, "log10_rate_constant_per_second": {"r²SCAN+rVV10": [-14.3, -6.9, -2.2], "rev-vdW-DF2": [-11.3, -4.6, -0.3], "optB88-vdW": [-9.2, -2.9, 1.0], "spread": [5.1, 4.0, 3.2]}}}, "fastest_reaction_by_r²SCAN+rVV10_at_400_C": {"equation": "aniline → NHPh* + H*, by N–H scission", "doubts": ["Some of these results are doubtful; see the notes after them."], "sort": "scission of its N–H bond", "lengths_at_its_top_Å": {"N–H, parting": 1.4}, "bader_charge_of_the_gas's_atoms_at_its_end_e": -1.69, "barrier_eV": {"r²SCAN+rVV10": 0.92, "rev-vdW-DF2": 0.9, "optB88-vdW": 0.92, "spread": "0.02 eV (2%)"}, "top_eV": {"r²SCAN+rVV10": -2.55, "rev-vdW-DF2": -2.26, "optB88-vdW": -2.02, "spread": "0.53 eV (21%)"}, "vibrations": "calculated", "log10_prefactor_per_second_at_400_C": 13.5, "notes_on_the_results": {"doubts": ["By r²SCAN+rVV10 at 400 °C its H could return within a second, so its rate holds only if that H is carried off.", "Its reaction energy is that of a lower form of the product, to which no way was calculated."]}}, "log10_rate_of_the_fastest_reaction_per_site_per_second": {"r²SCAN+rVV10": [5.3, 5.3, 5.3], "rev-vdW-DF2": [5.3, 5.3, 5.3], "optB88-vdW": [5.3, 5.3, 5.3], "spread": [0.0, 0.0, 0.0]}, "other_reactions": [{"equation": "aniline → C₆H₆N* + H*, by C–H scission", "r²SCAN+rVV10": {"top_eV": -2.53}}]}, "Si₃N₄": {"cell": "1.16 nm², 105 atoms before the gas, 1×1 k-points and 510 eV", "whole_molecule": {"held_by": "1 hydrogen bond between its H and the face's N", "shortest_distances_Å": {"its H to the face's N": 2.11}, "bader_charge_of_the_bound_molecule_e": -0.02, "binding_energy_eV": {"r²SCAN+rVV10": -0.89, "rev-vdW-DF2": -0.82, "optB88-vdW": -0.97, "HSE06-D3(BJ)": -0.98, "ωB97M-V": -0.91, "spread": "0.16 eV (18%)"}, "vibrations": "calculated", "desorption": {"log10_prefactor_per_second_at_400_C": 16.9, "log10_rate_constant_per_second": {"r²SCAN+rVV10": [9.6, 11.3, 12.3], "rev-vdW-DF2": [10.3, 11.8, 12.7], "optB88-vdW": [8.8, 10.6, 11.7], "HSE06-D3(BJ)": [8.8, 10.6, 11.7], "ωB97M-V": [9.4, 11.1, 12.2], "spread": [1.5, 1.2, 1.0]}}}, "fastest_reaction_by_r²SCAN+rVV10_at_400_C": {"equation": "NH₂* + aniline → NHPh* + NH₃", "sort": "condensation of its N–H with the face's N–H group", "lengths_at_its_top_Å": {"N–H, parting": 1.7, "H–N, forming": 1.06, "Si–N, forming": 2.51}, "barrier_eV": {"r²SCAN+rVV10": 1.85, "rev-vdW-DF2": 1.72, "optB88-vdW": 1.77, "HSE06-D3(BJ)": 1.83, "ωB97M-V": 1.95, "spread": "0.23 eV (12%)"}, "top_eV": {"r²SCAN+rVV10": 0.96, "rev-vdW-DF2": 0.9, "optB88-vdW": 0.8, "HSE06-D3(BJ)": 0.85, "ωB97M-V": 1.05, "spread": "0.25 eV (26%)"}, "reaction_energy_with_the_by_product_in_the_gas_eV": {"r²SCAN+rVV10": -0.27, "rev-vdW-DF2": -0.25, "optB88-vdW": -0.33, "HSE06-D3(BJ)": -0.35, "ωB97M-V": -0.32, "spread": "0.10 eV (37%)"}, "desorption_barrier_of_the_by_product_eV": {"r²SCAN+rVV10": 0.51, "rev-vdW-DF2": 0.48, "optB88-vdW": 0.54, "HSE06-D3(BJ)": 0.51, "ωB97M-V": 0.5, "spread": "0.06 eV (12%)"}, "vibrations": "calculated and estimated", "log10_prefactor_per_second_at_400_C": 11.5}, "log10_rate_of_the_fastest_reaction_per_site_per_second": {"r²SCAN+rVV10": [-6.9, -7.8, -6.4], "rev-vdW-DF2": [-7.6, -7.4, -6.1], "optB88-vdW": [-6.1, -6.6, -5.4], "HSE06-D3(BJ)": [-6.0, -7.0, -5.8], "ωB97M-V": [-7.6, -7.8, -7.0], "spread": [1.6, 1.2, 1.6]}, "other_reactions": [{"equation": "aniline → NHPh* + H*, by N–H scission, opening one of the face's Si–N bonds", "r²SCAN+rVV10": {"top_eV": 0.69}, "notes_on_the_results": {"doubts": ["At 400 °C its product mostly falls back."]}}]}}, "inhibitor_layers": {"Mo(110)": {"form": "a layer of C₆H₆N from aniline, held by N–Mo and C–Mo bonds (aniline → C₆H₆N* + ½ H₂)", "molecules_in_the_cell": 4, "molecules_per_nm2": 2.6, "height_Å": 2.8, "bonds_to_the_face": {"N–Mo": {"for_each_molecule": 2.2, "mean_Å": 2.29}, "C–Mo": {"for_each_molecule": 9.5, "mean_Å": 2.43}}, "share_of_the_face_hidden_from_above": 0.93, "widest_opening_from_above_Å": 1.1, "widest_opening_with_one_missing_Å": 4.7, "energy_of_adding_the_first_eV": {"r²SCAN+rVV10": -3.3, "rev-vdW-DF2": -3.06, "optB88-vdW": -2.84, "spread": "0.46 eV (14%)"}, "loss_by_H₂": {"equation": "C₆H₆N* + H₂ → aniline + H*", "doubts": ["Some of these results are doubtful; see the notes after them."], "top_eV": {"r²SCAN+rVV10": 1.12, "rev-vdW-DF2": 1.14, "optB88-vdW": 1.23, "spread": "0.11 eV (10%)"}, "note": "In r²SCAN+rVV10 its top is crossed far faster than this, and the rate is set by the escape of what leaves.", "reaction_energy_with_the_by_product_adsorbed_eV": {"r²SCAN+rVV10": -0.27, "rev-vdW-DF2": -0.11, "optB88-vdW": -0.04, "spread": "0.23 eV (85%)"}, "reaction_energy_with_the_by_product_in_the_gas_eV": {"r²SCAN+rVV10": 2.42, "rev-vdW-DF2": 2.2, "optB88-vdW": 2.02, "spread": "0.40 eV (17%)"}, "the_same_with_the_product_settled_to_a_lower_form_which_the_rates_do_not_use_eV": {"r²SCAN+rVV10": 2.03, "rev-vdW-DF2": 1.83, "optB88-vdW": 1.66, "spread": "0.37 eV (18%)"}, "vibrations": "calculated", "notes_on_the_results": {"doubts": ["A stretch of its way has no located saddle, and a higher one may lie there.", "One of its bonds parts where no saddle was located, so its saddle is that of another stage.", "The layer is crowded, in that its weakest molecule gains 0.5 eV less than a lone one in r²SCAN+rVV10. Any one molecule's loss can relieve that, so a fast loss may only thin the layer."]}}}, "Si₃N₄": {"no_layer": "No layer was built, since by r²SCAN+rVV10 the whole molecule leaves within a second even at 100 °C, and no reaction that was found would leave a lasting product within an hour at 1 kPa and up to 400 °C."}}, "precursor_on_a_full_layer": {"Mo(110)": {"cell": "1.54 nm², with 140 atoms in the slab and its layer, 2×2 k-points and a cutoff of 540 eV", "doubts": ["Some of these results are doubtful; see the notes after them."], "not_searched": ["The products of scission of its Mo–Br bond didn't keep their bonds as DFT relaxed them.", "The products of scission of its Mo–O bond didn't keep their bonds as DFT relaxed them."], "whole_molecule": {"held_by": "bonding of its O to the face's Mo and bonding of its Mo to an inhibitor's N", "shortest_distances_Å": {"its Mo to an inhibitor's N": 2.16, "its O to the face's Mo": 1.9}, "height_of_its_Mo_above_the_undisturbed_layer's_highest_heavy_atom_Å": 1.4, "bader_charge_of_the_bound_molecule_e": -0.78, "binding_energy_eV": {"r²SCAN+rVV10": -1.41, "rev-vdW-DF2": -0.91, "optB88-vdW": -1.04, "spread": "0.50 eV (35%)"}, "vibrations": "estimated", "desorption": {"log10_prefactor_per_second_at_400_C": 18.2, "log10_rate_constant_per_second": {"r²SCAN+rVV10": [5.8, 8.6, 10.3], "rev-vdW-DF2": [10.6, 12.3, "at once"], "optB88-vdW": [9.3, 11.3, 12.5], "spread": [4.8, 3.7, null]}}}, "fastest_reaction_by_r²SCAN+rVV10_at_400_C": {"equation": "[C₆H₅N]H* + MoO₂Br₂ → [C₆H₅N]MoO₂Br* + HBr, where the inhibitor's group is in square brackets", "sort": "an attack at the inhibitor's own N–H", "lengths_at_its_top_Å": {"N–H, parting": 1.63, "H–Br, forming": 1.54, "Mo–N, forming": 1.88}, "barrier_eV": {"r²SCAN+rVV10": 1.9, "rev-vdW-DF2": 1.5, "optB88-vdW": 1.43, "spread": "0.47 eV (25%)"}, "top_eV": {"r²SCAN+rVV10": 0.49, "rev-vdW-DF2": 0.6, "optB88-vdW": 0.39, "spread": "0.21 eV (43%)"}, "reaction_energy_with_the_by_product_in_the_gas_eV": {"r²SCAN+rVV10": 0.03, "rev-vdW-DF2": 0.15, "optB88-vdW": 0.05, "spread": "0.12 eV"}, "desorption_barrier_of_the_by_product_eV": {"r²SCAN+rVV10": 0.42, "rev-vdW-DF2": 0.38, "optB88-vdW": 0.43, "spread": "0.05 eV (12%)"}, "vibrations": "estimated", "log10_prefactor_per_second_at_400_C": 13.2}, "log10_rate_of_the_fastest_reaction_per_site_per_second": {"r²SCAN+rVV10": [-6.7, -5.5, -4.7], "rev-vdW-DF2": [-7.7, -6.3, -5.3], "optB88-vdW": [-5.7, -4.7, -4.1], "spread": [2.0, 1.6, 1.2]}, "notes_on_the_results": {"doubts": ["The search moved inhibitors by up to 1.8 Å across the face, and the energies include that. No barrier to those moves was calculated, so the layer may block more than this shows."]}}}, "precursor_on_a_layer_with_one_molecule_missing": {"Mo(110)": {"cell": "1.54 nm², with 127 atoms in the slab and its layer, 2×2 k-points and a cutoff of 540 eV", "not_searched": ["No further reaction was searched, since in the learned potential the precursor reacts freely with the face itself.", "The products of scission of its Mo–Br bond didn't keep their bonds as DFT relaxed them."], "whole_molecule": {"held_by": "bonding of its Mo to the face's Mo, bonding of its O to the face's Mo and bonding of its Br to the face's Mo", "shortest_distances_Å": {"its O to the face's Mo": 2.07, "its Mo to the face's Mo": 2.49}, "height_of_its_Mo_above_the_undisturbed_layer's_highest_heavy_atom_Å": -0.4, "bader_charge_of_the_bound_molecule_e": -2.49, "binding_energy_eV": {"r²SCAN+rVV10": -5.73, "rev-vdW-DF2": -5.11, "optB88-vdW": -5.17, "spread": "0.62 eV (11%)"}, "vibrations": "estimated", "desorption": {"log10_prefactor_per_second_at_400_C": 18.2, "log10_rate_constant_per_second": {"r²SCAN+rVV10": [-35.9, -23.8, -16.2], "rev-vdW-DF2": [-29.9, -19.2, -12.4], "optB88-vdW": [-30.5, -19.6, -12.7], "spread": [6.0, 4.6, 3.8]}}}, "fastest_reaction_by_r²SCAN+rVV10_at_400_C": {"equation": "MoO₂Br₂ → its products* (Mo–O parted)", "doubts": ["Some of these results are doubtful; see the notes after them."], "sort": "the reaction of a pose as DFT relaxed it", "reaction_energy_eV": {"r²SCAN+rVV10": -5.83, "rev-vdW-DF2": -5.22, "optB88-vdW": -5.28, "spread": "0.61 eV (10%)"}, "vibrations": "estimated", "notes_on_the_results": {"doubts": ["No barrier was found on the path to its product, so its rate is an upper limit.", "That nothing hinders its way from the gas is the learned potential's finding alone."]}}, "log10_rate_of_the_fastest_reaction_per_site_per_second": {"r²SCAN+rVV10": [4.1, 4.1, 4.0], "rev-vdW-DF2": [4.1, 4.1, 4.0], "optB88-vdW": [4.1, 4.1, 4.0], "spread": [0.0, 0.0, 0.0]}}}, "comparison": {"about": "These are calculated steps on ideal slabs, and no forecast of whether or where a film grows, even where the methods agree. A rule that we built on such steps called 22 of 50 published cases of selective deposition rightly (44%), where always saying “no selectivity” gets 25. What follows comes from the same states as the rates above. The precursor's uptake is how often an empty site gains it for at least a second. Where the bound molecule stays that long, every collision is assumed to count, less any that a calculated saddle before that state turns back. Otherwise it's the collisions times the chance of its likeliest reaction that leaves its central atom there. It has a range where a product can fall back or carry that atom off, or where the whole molecule, if it ignored its neighbours, would fill most sites but leaves within a second, as the further step that uses that state up takes a second or no time. Where r²SCAN+rVV10 has a by-product leave within that second, its calculated exit is the further step, and gives no range. By our own criterion the inhibitor stays where a lone molecule takes the layer's form within 100 s at 100 Pa, and then can't return to the gas within a second. A form that loses an H to a metal, or an acidic one to a bare metallic nitride's N or a metal's adsorbed O (whose hop to the metal is assumed), stays instead unless it's over 0.2 eV uphill in free energy, with that H adsorbed or gone as H₂ at 0.1 Pa, and always where we lack the H's energy. The layer is then taken to be complete, unless heat removes one of its molecules, or takes one over the top of a scission on a metal (other than a β hydrogen's), within a second, which may only thin it, and the precursor then has no rate. Nor has it where a form that wouldn't last crosses such a top, or loses one of two fragments other than H, sooner than it returns to the gas. Otherwise, where no form stays the surface is taken to be clean, though a few molecules may still break there, and where only another form does, whose layer wasn't calculated, the precursor has no rate. A layer is full by our own cut-off on what a further molecule gains, and a missing molecule's site is as it was before the inhibitor came. Further bonds, cross-links and reactions of a molecule's leftover ligands are left out, and only a few sorts of loss were searched. A form that has given off a by-product is assumed not to return, though on a hydroxylated oxide it might, by taking a neighbouring OH's proton.", "the_inhibitor's_fate": {"Mo(110)": {"note": "These leave out its decomposition, which has no calculated rate.", "r²SCAN+rVV10": ["stays unless it decomposes", "stays unless it decomposes", "stays unless it decomposes"], "rev-vdW-DF2": ["stays unless it decomposes", "stays unless it decomposes", "stays unless it decomposes"], "optB88-vdW": ["stays unless it decomposes", "stays unless it decomposes", "stays unless it decomposes"]}, "Si₃N₄": {"r²SCAN+rVV10": ["reacts too slowly to stay", "reacts too slowly to stay", "reacts too slowly to stay"], "rev-vdW-DF2": ["reacts too slowly to stay", "reacts too slowly to stay", "reacts too slowly to stay"], "optB88-vdW": ["reacts too slowly to stay", "reacts too slowly to stay", "reacts too slowly to stay"], "HSE06-D3(BJ)": ["reacts too slowly to stay", "reacts too slowly to stay", "reacts too slowly to stay"], "ωB97M-V": ["reacts too slowly to stay", "reacts too slowly to stay", "reacts too slowly to stay"]}}, "log10_of_the_precursor's_uptake_on_Mo(110)_over_that_on_Si₃N₄": {"without the inhibitor": {"r²SCAN+rVV10": [0.0, 0.0, 0.2], "rev-vdW-DF2": [0.0, 0.1, 0.3], "optB88-vdW": [0.0, 0.0, 0.1], "spread": [0.0, 0.1, 0.2]}}, "at_400_C": {"the inhibitor": "By r²SCAN+rVV10, on Mo(110) the inhibitor stays unless it decomposes, and on Si₃N₄ it reacts too slowly to stay. On Mo(110) no rate is given for the layer's loss by heat. The film's own surface is like Mo(110), so in this model further doses of the inhibitor would fare on the film as they do there.", "without the inhibitor": "By r²SCAN+rVV10, on Mo(110) the precursor binds by 5.7 eV and stays, and is assumed to be taken up at every collision, which is an upper limit, as any barrier on its way in is left out. On Mo(110) its bound state already has a bond far longer than in the gas, and so is partly reacted. On Si₃N₄ the precursor is taken up by reacting (N–H* + MoO₂Br₂ → N–MoO₂Br* + HBr (one of its paths)), at about 10^4 s⁻¹. Its calculated uptake is within tenfold on the two by all 3 methods. It's over 1 s⁻¹ on both by all 3 methods."}}, "run_times": {"about": "Measured hours of all the calculations that this pair draws on, most of which other records share. A card is a GPU.", "programs": ["dft", "dft", "PET-MAD-S 1.6.0", "simple-dftd3 1.7"], "r²SCAN+rVV10": {"core_hours": 1146.54, "card_hours": 0.96}, "rev-vdW-DF2": {"core_hours": 150.48}, "optB88-vdW": {"core_hours": 128.13}, "HSE06-D3(BJ)": {"core_hours": 5.56, "card_hours": 0.12}, "ωB97M-V": {"core_hours": 8.18, "card_hours": 0.14}, "searches, and other runs": {"core_hours": 355.31, "card_hours": 0.2}}}